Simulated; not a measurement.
{"formula": "CdGeN2", "space_group": "I-42d", "property": "phonon spectrum", "method": {"name": "harmonic phonons by finite displacements in r²SCAN", "program": "The DFT code for the forces and phonopy 4.13 for the interpolation, with our own scripts for the force constants and sums", "known_error": "In our tests of r²SCAN on insulators without moments, the highest optical frequency at Γ, without any longitudinal shift, was typically 1.3% from the measured one (91 crystals) and the entropy at 298 K 1.2% (62), with nine in ten within about 6 and 4%, but one soft polar mode was 30% too low."}, "notes": ["The force constants are from frozen waves at 4 distinct wavevectors, on a superlattice that is at least 9 Å across.", "The LO–TO splitting is from Born charges and ε∞ found by perturbation theory with r²SCAN.", "The optical frequencies at Γ are without the shift of the longitudinal modes.", "On a superlattice under 10 Å across the displacements may be off by 5% or more, since it has few of the long waves on which they rest.", "The sums over the modes are given whether or not the crystal survives to each temperature, and leave out anharmonicity and thermal expansion.", "An instability between the calculated wavevectors could be missed, as could a weak one to a uniform strain.", "The Debye temperature is that of a Debye spectrum with the same mean frequency, and can lie far from the usual one, which rests on the sound waves.", "The dispersion's lines are in the reciprocal axes of the conventional cell, and run from Γ up to the wave that doubles the primitive cell. A point with * is interpolated, which is least sure for the lowest branches, and can make a real mode imaginary. At ζ = 0 the longitudinal modes have their shift for that direction. On a superlattice under 10 Å across, a low mode with * can be off by half or more, as one was in our test of HfVGe.", "Wavevectors q are in the reciprocal axes of the conventional cell.", "The remaining notes are on the crystal's structure and ground state.", "The gap in r²SCAN is typically 20 to 30% too narrow, by our tests."], "structure": {"cell": {"a": 4.92, "c": 8.624}, "sites": [["Cd", "4a", 0, 0, 0], ["Ge", "4b", 0, 0, 0.5], ["N", "8d", 0.3186, 0.25, 0.125]], "relaxed_in": "r²SCAN", "starting_structure": "a calculated one from the Materials Project"}, "values": {"has_imaginary_modes": false, "highest_frequency_cm-1": 809, "optical_frequencies_at_gamma_cm-1": [118, 120, 120, 134, 188, 188, 287, 287, 331, 400, 400, 417, 487, 553, 553, 571, 609, 739, 739, 741, 785], "highest_longitudinal_frequency_at_gamma_cm-1": 809, "frequencies_at_zone_boundary_cm-1": {"q = (1/2, 1/2, 0)": [81, 81, 100, 100, 113, 113, 177, 177, 244, 244, 304, 304, 412, 412, 441, 441, 547, 547, 615, 615, 731, 731, 786, 786], "q = (1/2, 0, 1/2)": [83, 84, 105, 117, 120, 137, 170, 183, 223, 247, 287, 297, 380, 418, 449, 462, 549, 581, 606, 628, 732, 741, 787, 791], "q = (0, 0, 1)": [92, 92, 105, 105, 114, 114, 179, 179, 231, 231, 300, 300, 395, 395, 487, 487, 580, 580, 594, 594, 730, 730, 798, 798]}, "dispersion_cm-1": {"(ζ, 0, 0)": {"ζ = 0": [0, 0, 0, 118, 120, 120, 134, 188, 194, 287, 289, 331, 400, 414, 417, 487, 553, 571, 609, 638, 739, 741, 785, 793], "ζ = 1/4*": [55, 60, 97, 106, 111, 131, 149, 185, 187, 279, 287, 322, 389, 416, 432, 475, 559, 565, 606, 641, 733, 746, 785, 789], "ζ = 1/2*": [77, 91, 98, 114, 137, 143, 167, 180, 202, 257, 287, 300, 377, 428, 441, 462, 556, 571, 602, 639, 730, 743, 785, 790], "ζ = 3/4*": [87, 95, 102, 109, 123, 125, 178, 179, 237, 237, 289, 296, 384, 411, 461, 481, 561, 586, 591, 622, 730, 734, 791, 796], "ζ = 1": [92, 92, 105, 105, 114, 114, 179, 179, 231, 231, 300, 300, 395, 395, 487, 487, 580, 580, 594, 594, 730, 730, 798, 798]}, "(ζ, ζ, 0)": {"ζ = 0": [0, 0, 0, 118, 120, 120, 134, 188, 194, 287, 289, 331, 400, 414, 417, 487, 553, 571, 609, 638, 739, 741, 785, 793], "ζ = 1/8*": [39, 47, 70, 110, 112, 128, 143, 186, 190, 282, 289, 326, 402, 403, 430, 480, 553, 567, 610, 636, 739, 741, 785, 792], "ζ = 1/4*": [72, 81, 99, 100, 127, 132, 156, 174, 192, 272, 291, 317, 396, 411, 442, 464, 552, 557, 612, 630, 738, 738, 785, 790], "ζ = 3/8*": [82, 87, 96, 106, 118, 120, 167, 187, 208, 261, 297, 309, 399, 419, 444, 447, 548, 550, 613, 621, 734, 734, 785, 787], "ζ = 1/2": [81, 81, 100, 100, 113, 113, 177, 177, 244, 244, 304, 304, 412, 412, 441, 441, 547, 547, 615, 615, 731, 731, 786, 786]}, "(0, 0, ζ)": {"ζ = 0": [0, 0, 0, 118, 120, 120, 142, 188, 188, 287, 287, 331, 400, 400, 487, 512, 553, 553, 571, 609, 739, 739, 785, 809], "ζ = 1/4*": [35, 35, 52, 117, 118, 118, 145, 186, 186, 290, 290, 322, 399, 399, 487, 509, 557, 557, 573, 608, 738, 738, 786, 808], "ζ = 1/2*": [66, 66, 89, 113, 114, 114, 158, 183, 183, 295, 295, 300, 397, 397, 486, 501, 567, 567, 579, 605, 735, 735, 789, 806], "ζ = 3/4*": [87, 87, 102, 108, 112, 112, 180, 180, 191, 268, 299, 299, 395, 395, 485, 493, 576, 576, 586, 600, 731, 731, 793, 802], "ζ = 1": [92, 92, 105, 105, 114, 114, 179, 179, 231, 231, 300, 300, 395, 395, 487, 487, 580, 580, 594, 594, 730, 730, 798, 798]}}, "density_of_states": {"bin_width_cm-1": 50, "percent_of_modes": [0, 10, 15, 10, 3, 10, 3, 4, 8, 5, 1, 7, 8, 0, 8, 8, 0]}, "mean_frequency_cm-1": 381, "mean_frequency_by_element_cm-1": {"Cd": 127, "Ge": 275, "N": 562}, "debye_temperature_of_the_mean_frequency_K": 731, "widest_gap_cm-1": 88, "branch_groups": [{"branches": 12, "range_cm-1": [0, 331], "kinetic_energy_percent": {"Cd": 49, "Ge": 43}}, {"branches": 4, "range_cm-1": [377, 512], "kinetic_energy_percent": {"N": 92}}, {"branches": 4, "range_cm-1": [544, 642], "kinetic_energy_percent": {"N": 90}}, {"branches": 2, "range_cm-1": [730, 746], "kinetic_energy_percent": {"N": 92}}, {"branches": 2, "range_cm-1": [785, 809], "kinetic_energy_percent": {"N": 95}}], "zero_point_energy_meV_per_atom": 70.9, "vibrational_free_energy_meV_per_atom": {"50 K": 71, "100 K": 69, "200 K": 59, "298 K": 41, "600 K": -46, "1000 K": -217}, "vibrational_entropy_J_per_K_mol_atoms": {"50 K": 1.7, "100 K": 5.7, "200 K": 13.5, "298 K": 20.1, "600 K": 34.7, "1000 K": 46.7}, "isochoric_heat_capacity_J_per_K_mol_atoms": {"50 K": 3.7, "100 K": 8.3, "200 K": 14.5, "298 K": 18.3, "600 K": 22.8, "1000 K": 24.1}, "isochoric_specific_heat_at_298_K_J_per_g_K": 0.344, "mean_on_site_force_constant_N_per_m": {"Cd": 138, "Ge": 423, "N": 286}, "rms_displacement_along_one_axis_at_298_K_Å": {"Cd": 0.079, "Ge": 0.058, "N": 0.071}, "rms_displacement_along_one_axis_at_0_K_Å": {"Cd": 0.037, "Ge": 0.033, "N": 0.051}, "rms_displacement_by_axis_at_298_K_Å": {"Cd": {"c": 0.088, "perpendicular to c": 0.074}, "Ge": {"c": 0.059, "perpendicular to c": 0.058}, "N": {"c": 0.075, "perpendicular to c": 0.069}}}, "ground_state": {"method": "r²SCAN", "program": "dft", "energy_above_hull_meV_per_atom": 10, "magnetic_order": "none"}, "notes_on_the_results": {"notes": ["The zone's boundary is listed only where a wave doubles the cell. The softest mode there has 90% of its kinetic energy on Cd. Cd moves furthest.", "The remaining notes are on the crystal's structure and ground state.", "The crystal lies 10 meV per atom above another structure of this formula, one from the Materials Project in space group Pna2_1."]}, "run_times": {"this_property": ["r²SCAN single point, 9 runs (8 atoms, 256 k-points): 14 to 29 s each on 4 vCPUs (AMD EPYC), summing to 3.5 min.", "r²SCAN single point, 23 runs (16 atoms, 128 k-points): 11 to 17 s each on 16 vCPUs (AMD EPYC), summing to 5.4 min.", "r²SCAN DFPT permittivity and Born charges with their ground state (8 atoms, 200 k-points, 600-point k-mesh for the density and further k-points of its own for the field's response): 39 s on 16 vCPUs (AMD EPYC).", "phonopy, phonon spectrum and thermal properties from given force constants (8 atoms): 2 s on 4 vCPUs (AMD EPYC).", "phonopy, phonon density of states from given force constants (8 atoms): 2 s on 4 vCPUs (AMD EPYC).", "phonopy, phonon dispersion from given force constants (8 atoms): 2 s on 4 vCPUs (AMD EPYC).", "Together these used 1.8 vCPU-hours."]}}